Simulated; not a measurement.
{"material": "amorphous SiO₂/largely crystalline HfO₂ with an oxide layer of 75% P and 25% Nd", "family": "dipole layers between amorphous silica and largely crystalline hafnia", "design": {"dopant": "P", "codopant": "Nd", "share": 25}, "added_cations_1e14_per_cm2": {"Nd": 1.81, "P": 5.44}, "method": "Learned potentials made this structure. NEP89 quenched the two films, and PET-MAD relaxed them, and then, with every mass set to 25 u, melted the middle of the stack at 5000 K, held it at 3200 K for 4.5 ps, cooled it to 1400 K in 9 ps and then to 100 K, and relaxed it. r²SCAN in our DFT code at 500 eV (PAW, Γ point, dipole correction) then relaxed it for up to 12 steps, towards 0.12 eV/Å. Atoms tagged 0 stayed where the potentials put them, and those tagged 2 moved as one body. The undoped stacks' and crystalline oxides' values were calculated beforehand in our DFT code, with the same PAW files. A threshold shift is the vacuum step of a blank, which is the same stack with a layer of HfO₂, less this stack's. The learned potential is poor for open 4f shells, so it melted La in place of Nd, and only the DFT relaxation tells the two apart. There Nd is trivalent, with its 4f electrons held in the core, so their levels are left out of the gap. In trials with P alone, no chain of bonds joined the silica to the hafnia in 3 of 16 cells. The shift of such a cell is that of two separate faces with the oxide between them, and not of a bonded gate stack.", "check_against_measurements": "This method missed its check: for six elements, differences between mean shifts were 0.32 V off, where 0.25 was allowed and predicting no change gives 0.44. That supports a large change's direction, and not its size. The other quantities are unchecked. No measured shift was compared for Nd. No measured shift was compared for P.", "limits": "There is no silicon channel, gate metal or fixed charge, and the layer was put at the interface by hand. The potentials have no explicit long-range electrostatics. PET-MAD's energies favour large dipoles more than r²SCAN's do, so it probably exaggerates differences between layers. The slab's free faces can set its gap. The melt's height is fixed by an assumed volume for each oxide, which the added thickness mostly repeats.", "note": "This is one small glass. Its step scatters from glass to glass by 0.6 to 1.2 V, depending on the layer, so only the mean of many is a prediction. A state's shares are as our DFT code divides it among the atoms, and another division would give other shares.", "caution": "Some of these results are doubtful; see the notes after them.", "zero_of_the_shifts": "The blank only adds HfO₂ to HfO₂, which should shift nothing, yet its vacuum step lies 0.26 ± 0.05 V from that of the stack with no layer, for an unknown cause. So the zero of these shifts is unsure by about that much, and those from the blank were mostly more negative than the measured ones.", "threshold_shift_of_all_cells_V": {"mean": -0.706, "standard_error": 0.099, "cells": 126, "mean_from_the_stack_with_no_layer": -0.432}, "r2SCAN": {"vacuum_step_hafnia_less_silica_eV": 0.2, "slab_gap_eV": 3.828, "highest_filled_state_shares": {"O": 0.95, "Si": 0.0, "Hf": 0.05, "P": 0.0, "Nd": 0.0}, "lowest_empty_state_shares": {"O": 0.66, "Si": 0.28, "Hf": 0.01, "P": 0.0, "Nd": 0.05}, "threshold_shift_V": -1.551, "largest_force_left_eV_per_angstrom": 0.069, "dopants": {"Nd": {"effective_coordination_number": 6.21, "oxygen_bond_angstrom": 2.395, "share_of_its_oxygens_on_Si": 0.08, "share_of_its_oxygens_on_Hf": 0.38}, "P": {"effective_coordination_number": 3.89, "oxygen_bond_angstrom": 1.538, "share_of_its_oxygens_on_Si": 0.0, "share_of_its_oxygens_on_Hf": 0.55}}, "Si_O_Si_bridges": 48, "oxygens_on_one_Si": 0, "O_O_bonds": 0}, "structure_from_the_learned_potentials": {"cell_angstrom": [10.5, 10.5, 30.0], "elements": "O O O O Si O O Si O Si O Si O O O O O Si Si O O Si Si Si O Si O O O Si O O O Si Si O O O Si O Si O O Si O Si O O Si O O O O O Si O O O O O O Si O Si Si O O O Si O O Si O O Hf O O O O O Hf O Hf Hf O O O Hf Hf O Hf Hf O O Hf Hf O O O O O O O O O Hf O O Hf Hf O O O O O O O Hf O O O Hf Hf Hf O Hf Hf O O O Hf O O O Hf O O O Hf O Hf O Hf O O O O P P Nd P O O O O O O O Nd O O P P O P O O O O O", "tags": "11101010110011101010101001111111010100000111000000000001100111001111000111221212221211212222211111112212122121221211212111211122221221122111212211111111111111111111111111", "positions_angstrom": [[2.38, 5.799, 11.452], [7.706, 8.386, 9.577], [9.861, 2.449, 12.003], [5.884, 2.443, 5.499], [0.728, 1.727, 11.518], [0.564, 1.267, 5.414], [7.228, 1.76, 11.974], [8.22, 1.629, 8.299], [8.662, 6.019, 9.457], [3.633, 5.342, 10.512], [4.979, 0.571, 7.264], [3.121, 4.092, 7.682], [4.688, 0.235, 15.513], [0.449, 9.374, 9.704], [0.9, 8.009, 11.914], [8.508, 2.124, 5.26], [9.089, 9.328, 11.625], [9.2, 8.319, 5.876], [1.409, 8.274, 8.984], [8.0, 7.351, 5.27], [5.751, 0.933, 9.858], [5.835, 0.018, 8.518], [7.714, 8.591, 11.186], [1.862, 1.843, 8.776], [3.276, 1.653, 5.63], [4.304, 7.814, 9.068], [8.488, 2.129, 9.791], [3.141, 4.941, 9.038], [10.166, 5.712, 11.601], [0.978, 6.555, 11.167], [8.02, 4.273, 11.381], [0.91, 6.836, 9.564], [7.012, 6.582, 7.547], [8.622, 5.758, 11.064], [3.934, 6.487, 6.169], [2.92, 8.52, 9.528], [9.583, 1.3, 7.496], [5.411, 6.386, 5.474], [4.66, 1.943, 6.449], [0.157, 7.94, 5.227], [6.974, 6.236, 5.946], [0.791, 0.175, 11.967], [3.204, 1.878, 9.737], [8.398, 2.684, 11.303], [1.915, 0.639, 7.685], [9.534, 1.0, 5.892], [1.792, 3.168, 7.814], [2.84, 7.321, 5.31], [8.152, 7.243, 8.508], [7.395, 0.229, 8.111], [2.162, 9.77, 5.424], [4.149, 7.168, 7.61], [7.429, 4.682, 5.628], [3.195, 5.057, 6.394], [1.643, 8.293, 5.807], [9.87, 5.789, 15.854], [4.623, 6.637, 10.202], [9.048, 9.944, 5.625], [7.467, 2.858, 7.541], [7.785, 7.027, 11.744], [4.187, 3.936, 11.177], [6.072, 0.75, 11.431], [4.41, 3.12, 7.538], [1.981, 0.748, 6.039], [3.6, 2.405, 11.224], [0.702, 1.832, 9.895], [5.36, 9.025, 8.899], [2.17, 2.346, 12.1], [7.337, 3.072, 5.933], [9.196, 7.953, 7.479], [1.437, 8.235, 7.404], [0.175, 9.339, 11.315], [1.654, 3.476, 16.108], [7.555, 4.924, 18.558], [2.194, 0.505, 24.345], [0.442, 6.904, 24.769], [1.934, 0.602, 19.192], [2.198, 9.752, 22.761], [9.827, 9.165, 18.72], [5.695, 9.759, 22.757], [9.193, 0.506, 24.343], [5.694, 7.232, 22.958], [8.937, 9.771, 20.654], [5.694, 0.509, 24.342], [4.007, 3.216, 21.084], [9.867, 10.07, 16.156], [5.694, 1.982, 22.952], [8.29, 9.022, 17.272], [7.445, 8.346, 23.241], [7.445, 4.464, 24.714], [5.694, 5.758, 24.346], [0.446, 3.091, 23.243], [3.946, 4.463, 24.718], [0.71, 3.11, 21.082], [5.542, 4.851, 20.663], [1.068, 9.771, 17.641], [4.5, 9.779, 17.742], [6.359, 6.559, 19.87], [7.335, 8.65, 21.134], [5.662, 1.221, 19.319], [0.444, 4.461, 24.714], [9.195, 7.227, 22.948], [0.388, 8.791, 21.069], [7.447, 6.906, 24.768], [7.414, 0.664, 21.064], [7.445, 3.096, 23.24], [2.194, 7.224, 22.955], [7.258, 9.894, 18.72], [3.943, 8.344, 23.245], [7.787, 2.15, 19.634], [7.445, 9.714, 24.716], [0.443, 9.711, 24.712], [9.586, 1.055, 19.974], [2.194, 1.974, 22.953], [1.932, 8.478, 18.958], [3.83, 5.752, 20.68], [3.942, 6.904, 24.773], [3.782, 1.984, 19.51], [9.196, 1.978, 22.954], [4.176, 8.165, 15.722], [2.291, 3.348, 19.046], [0.5, 2.332, 19.256], [3.944, 3.095, 23.243], [2.228, 4.607, 20.714], [3.868, 0.532, 20.87], [2.442, 9.588, 20.663], [2.194, 5.755, 24.346], [5.694, 4.51, 22.759], [3.944, 1.654, 24.769], [3.946, 9.713, 24.718], [6.035, 0.645, 17.251], [7.443, 1.656, 24.767], [9.192, 9.755, 22.758], [3.389, 4.197, 14.539], [5.784, 9.992, 20.661], [9.195, 4.504, 22.757], [0.444, 1.653, 24.772], [0.728, 5.855, 17.99], [0.324, 7.259, 19.508], [0.908, 6.028, 20.791], [9.194, 5.757, 24.34], [9.401, 3.235, 18.656], [0.445, 8.341, 23.24], [2.197, 4.503, 22.762], [0.494, 1.327, 17.202], [8.852, 6.819, 19.632], [4.085, 8.59, 21.07], [0.559, 6.379, 16.555], [2.615, 4.585, 15.768], [8.424, 3.956, 16.627], [4.869, 3.815, 17.273], [5.976, 4.15, 16.341], [7.284, 2.133, 17.649], [5.065, 3.898, 18.797], [7.124, 3.44, 20.96], [9.096, 1.979, 15.539], [2.502, 10.043, 16.252], [7.17, 10.029, 16.11], [2.913, 1.753, 14.806], [4.346, 2.334, 17.12], [0.507, 7.9, 16.643], [7.556, 6.38, 18.931], [10.238, 1.061, 15.82], [6.529, 9.666, 11.655], [4.004, 9.506, 16.27], [4.63, 1.38, 12.039], [7.478, 7.213, 17.613], [0.758, 1.087, 14.692], [1.891, 5.988, 15.726], [3.646, 4.802, 16.98]]}, "structure_after_r2SCAN": {"cell_angstrom": [10.5, 10.5, 30.0], "elements": "O O O O Si O O Si O Si O Si O O O O O Si Si O O Si Si Si O Si O O O Si O O O Si Si O O O Si O Si O O Si O Si O O Si O O O O O Si O O O O O O Si O Si Si O O O Si O O Si O O Hf O O O O O Hf O Hf Hf O O O Hf Hf O Hf Hf O O Hf Hf O O O O O O O O O Hf O O Hf Hf O O O O O O O Hf O O O Hf Hf Hf O Hf Hf O O O Hf O O O Hf O O O Hf O Hf O Hf O O O O P P Nd P O O O O O O O Nd O O P P O P O O O O O", "tags": "11101010110011101010101001111111010100000111000000000001100111001111000111221212221211212222211111112212122121221211212111211122221221122111212211111111111111111111111111", "positions_angstrom": [[2.386, 5.791, 11.428], [7.697, 8.382, 9.571], [9.865, 2.469, 11.971], [5.884, 2.443, 5.499], [0.741, 1.737, 11.539], [0.564, 1.267, 5.414], [7.23, 1.769, 11.966], [8.22, 1.629, 8.299], [8.667, 6.02, 9.448], [3.646, 5.347, 10.5], [4.979, 0.571, 7.264], [3.121, 4.092, 7.682], [4.729, 0.645, 15.074], [0.438, 9.364, 9.68], [0.901, 8.009, 11.888], [8.508, 2.124, 5.26], [9.093, 9.335, 11.598], [9.2, 8.319, 5.876], [1.408, 8.266, 8.985], [8.0, 7.351, 5.27], [5.763, 0.927, 9.857], [5.835, 0.018, 8.518], [7.715, 8.593, 11.186], [1.862, 1.843, 8.776], [3.276, 1.653, 5.63], [4.304, 7.816, 9.069], [8.484, 2.132, 9.784], [3.137, 4.95, 9.027], [10.171, 5.708, 11.586], [0.984, 6.551, 11.159], [8.02, 4.278, 11.375], [0.914, 6.825, 9.55], [7.012, 6.582, 7.547], [8.628, 5.76, 11.06], [3.934, 6.487, 6.169], [2.92, 8.516, 9.527], [9.583, 1.3, 7.496], [5.411, 6.386, 5.474], [4.66, 1.943, 6.449], [0.157, 7.94, 5.227], [6.974, 6.236, 5.946], [0.814, 0.173, 11.923], [3.231, 1.87, 9.689], [8.399, 2.689, 11.297], [1.915, 0.639, 7.685], [9.534, 1.0, 5.892], [1.792, 3.168, 7.814], [2.84, 7.321, 5.31], [8.152, 7.243, 8.508], [7.395, 0.229, 8.111], [2.162, 9.77, 5.424], [4.149, 7.168, 7.61], [7.429, 4.682, 5.628], [3.195, 5.057, 6.394], [1.643, 8.293, 5.807], [9.918, 6.135, 15.446], [4.638, 6.636, 10.187], [9.048, 9.944, 5.625], [7.467, 2.858, 7.541], [7.793, 7.028, 11.732], [4.228, 3.938, 11.122], [6.075, 0.751, 11.439], [4.41, 3.12, 7.538], [1.981, 0.748, 6.039], [3.629, 2.415, 11.16], [0.721, 1.839, 9.902], [5.356, 9.025, 8.882], [2.203, 2.394, 12.031], [7.337, 3.072, 5.933], [9.196, 7.953, 7.479], [1.437, 8.235, 7.404], [0.18, 9.34, 11.298], [1.728, 3.913, 15.736], [7.609, 5.345, 18.09], [2.254, 0.943, 23.872], [0.501, 7.342, 24.297], [1.959, 1.03, 18.731], [2.257, 10.19, 22.288], [9.865, 9.587, 18.242], [5.755, 10.197, 22.285], [9.253, 0.944, 23.87], [5.754, 7.67, 22.486], [9.005, 10.225, 20.203], [5.754, 0.947, 23.869], [4.074, 3.655, 20.61], [9.914, 10.534, 15.684], [5.754, 2.42, 22.479], [8.347, 9.435, 16.772], [7.505, 8.784, 22.768], [7.505, 4.902, 24.242], [5.754, 6.196, 23.874], [0.505, 3.529, 22.77], [4.005, 4.901, 24.245], [0.766, 3.547, 20.607], [5.6, 5.299, 20.205], [1.088, 10.205, 17.196], [4.527, 10.239, 17.313], [6.414, 6.998, 19.383], [7.401, 9.101, 20.64], [5.727, 1.664, 18.844], [0.504, 4.899, 24.242], [9.255, 7.665, 22.476], [0.447, 9.222, 20.598], [7.507, 7.344, 24.296], [7.47, 1.104, 20.574], [7.505, 3.534, 22.768], [2.254, 7.662, 22.482], [7.292, 10.322, 18.188], [4.003, 8.782, 22.772], [7.834, 2.597, 19.155], [7.504, 10.152, 24.244], [0.503, 10.149, 24.239], [9.631, 1.494, 19.475], [2.254, 2.412, 22.481], [1.964, 8.912, 18.482], [3.892, 6.192, 20.217], [4.002, 7.342, 24.3], [3.851, 2.425, 19.044], [9.255, 2.416, 22.481], [4.214, 8.587, 15.318], [2.355, 3.781, 18.582], [0.551, 2.776, 18.788], [4.004, 3.533, 22.77], [2.294, 5.043, 20.247], [3.92, 0.974, 20.392], [2.498, 10.023, 20.189], [2.254, 6.193, 23.874], [5.754, 4.948, 22.287], [4.003, 2.092, 24.296], [4.005, 10.151, 24.246], [6.124, 1.048, 16.783], [7.503, 2.094, 24.294], [9.252, 10.193, 22.286], [3.425, 4.568, 14.104], [5.836, 10.43, 20.196], [9.255, 4.942, 22.284], [0.504, 2.091, 24.3], [0.837, 6.328, 17.53], [0.371, 7.683, 19.063], [0.972, 6.462, 20.336], [9.254, 6.195, 23.868], [9.462, 3.67, 18.145], [0.505, 8.779, 22.768], [2.256, 4.941, 22.289], [0.566, 1.769, 16.733], [8.909, 7.229, 19.153], [4.142, 9.034, 20.587], [0.602, 6.799, 16.091], [2.67, 5.012, 15.327], [8.44, 4.381, 16.187], [4.94, 4.283, 16.799], [6.061, 4.623, 15.882], [7.328, 2.559, 17.157], [5.128, 4.342, 18.321], [7.182, 3.874, 20.484], [9.163, 2.458, 15.095], [2.54, 10.474, 15.799], [7.231, 10.437, 15.596], [2.958, 2.166, 14.568], [4.408, 2.806, 16.617], [0.503, 8.321, 16.113], [7.611, 6.802, 18.45], [10.292, 1.524, 15.367], [6.531, 9.668, 11.644], [4.037, 9.932, 15.849], [4.633, 1.405, 12.003], [7.536, 7.629, 17.132], [0.813, 1.553, 14.24], [1.925, 6.4, 15.23], [3.728, 5.28, 16.502]]}, "notes_on_the_results": {"known_limit": "Where our DFT code holds a lanthanide's 4f shell in the core, it uses pslibrary's PAW files with an added f projector. That projector was set by agreement with VASP, so a repeat in VASP isn't wholly independent. "}, "run_times": ["melt and quench of 2 cells with the learned potential PET-MAD, 64 runs (170 atoms): 2,519 to 5,143 s each on 4 vCPUs (AMD EPYC, Intel Xeon).", "r²SCAN relaxation in our DFT code, 127 runs (170 atoms): 147 to 1,183 s each on 16 vCPUs (AMD EPYC, Intel Xeon).", "HSE06 single point in our DFT code, 4 runs (170 atoms): 701 to 963 s each on 16 vCPUs (Intel Xeon).", "r²SCAN relaxation in our DFT code (170 atoms): 905 s on 16 vCPUs (Intel Xeon)."]}